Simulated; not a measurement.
{"formula": "Cs2KMn3F12", "space_group": "C2/c", "property": "effective masses", "method": {"name": "r²SCAN+U without spin–orbit coupling or phonons, as the bare bands' conductivity masses, averaged over each edge's carriers at 300 K", "program": "The DFT code and BoltzTraP2 26.3.1"}, "notes": ["A carrier's mass is the harmonic mean over directions.", "The distance to the next band is the least at one k-point, among the states within 0.1 eV of the edge.", "A density-of-states mass is that of one band with both spins which would hold as many carriers.", "The moments are held in their order, which a real crystal may have lost at 300 K. Another order, even of nearly the same energy, can halve or double a heavy mass.", "Values are capped at 50 mₑ. A heavier mass is only rough, and the interpolation's noise can make it far too light.", "These masses can depend strongly on the U, and with the same U two codes differed by a quarter in one of our tests. Real carriers in such a crystal may hop as small polarons, which are left out.", "Coordinates of k are in the reciprocal axes of the conventional cell.", "The remaining notes are on the crystal's structure and ground state.", "In our tests on five chlorides and bromides, the gap in r²SCAN with a U was up to 1.5 eV too narrow. We have tested no fluoride, whose gap may be several eV too narrow.", "r²SCAN+U can choose the wrong magnetic order, or give one to a crystal that really has none."], "caution": "Some of these results are doubtful; see the notes after them.", "structure": {"cell": {"a": 13.145, "b": 7.61, "c": 12.611, "beta": 108.52}, "sites": [["Cs", "8f", 0.1912, 0.2135, 0.3244], ["K", "4e", 0, 0.7266, 0.25], ["Mn", "4a", 0, 0, 0], ["Mn", "4b", 0, 0.5, 0], ["Mn", "4c", 0.25, 0.25, 0], ["F", "8f", 0.0116, 0.0318, 0.146], ["F", "8f", 0.0519, 0.2327, 0.533], ["F", "8f", 0.0718, 0.4621, 0.1479], ["F", "8f", 0.1246, 0.4474, 0.9616], ["F", "8f", 0.164, 0.0773, 0.0354], ["F", "8f", 0.2015, 0.1842, 0.8526]], "relaxed_in": "r²SCAN+U (U = 1.7 eV on Mn)", "starting_structure": "a calculated one from the Materials Project"}, "values": {"electron_mass_mₑ": 16, "electron_masses_by_direction_mₑ": {"at 3° from a": 9.9, "along b": 16, "at 3° from the normal to the ab plane": "over 50"}, "electron_density_of_states_mass_mₑ": 12, "effective_density_of_conduction_states_at_300_K_per_cm3": 1e+21, "conduction_bottom_at": "near k = (0, 0.33, 0)", "distance_to_the_next_conduction_band_of_its_spin_eV": 0.0, "distance_to_the_conduction_bottom_of_the_other_spin_eV": 1.84, "hole_mass_mₑ": 3.6, "hole_masses_by_direction_mₑ": {"along b": 2.3, "along a": 2.5, "normal to the ab plane": "over 50"}, "hole_density_of_states_mass_mₑ": 3.7, "effective_density_of_valence_states_at_300_K_per_cm3": 1.8e+20, "valence_top_at": "Γ", "distance_to_the_next_valence_band_of_its_spin_eV": 0.0, "distance_to_the_valence_top_of_the_other_spin_eV": 2.37}, "ground_state": {"method": "r²SCAN+U", "program": "dft", "energy_above_hull_meV_per_atom": 0, "magnetic_order": "ferromagnetic", "kind_of_order_is_decided_in_this_method": false}, "notes_on_the_results": {"notes": ["Electrons, whose edge lies at a point near k = (0, 0.33, 0): 9.89 mₑ at 3° from a, 15.8 along b and 52 at 3° from the normal to the ab plane, with a harmonic mean of 16.3. Their density-of-states mass, that of one band with both spins which would hold as many carriers as all their valleys do, is 11.8 mₑ. At the edge's own wavevector, the next band of its spin lies 0.04 eV higher. Among the states within 0.1 eV of the edge, that vertical distance falls to zero. The other spin's edge lies about 1.84 eV higher.", "Holes, whose edge lies at Γ: 2.29 mₑ along b, 2.54 along a and 160 normal to the ab plane, with a harmonic mean of 3.59. Their density-of-states mass, that of one band with both spins which would hold as many carriers as all their valleys do, is 3.72 mₑ. At the edge's own wavevector, the next band of its spin lies 0.02 eV lower. Among the states within 0.1 eV of the edge, that vertical distance falls to zero. The other spin's edge lies about 2.37 eV lower.", "HSE06 puts the conduction bottom at Γ, so the electrons' masses may differ from these.", "The gap of these bands, 2.00 eV, is well under HSE06's, 3.71, but HSE06 can overstate the gaps of such compounds, so either may be the nearer.", "The remaining notes are on the crystal's structure and ground state.", "The magnetic order is undecided, since the lowest states are too close to rank with confidence."], "on_the_method": {"known_error": "We have no test on magnets or on bands as narrow as its electrons' and holes', whose masses depend strongly on the functional and the U, and whose real carriers often hop as small polarons."}}, "run_times": {"this_property": ["r²SCAN+U single point with band energies, 8 runs (36 atoms, 72 k-points, spin-polarised): from 43 s (bands at 1 k-point) to 2.6 min (bands at 224 k-points) on 16 vCPUs (AMD EPYC), summing to 15 min.", "BoltzTraP2, band interpolation and Boltzmann transport (36 atoms, 8 bands, 320 irreducible k-points): 4 s on 4 vCPUs (AMD EPYC).", "Together these used 4.0 vCPU-hours."]}}